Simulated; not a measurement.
{"formula": "NiPd7Pt4", "space_group": "P-3m1", "property": "relaxed structure and formation energy", "method": {"name": "r²SCAN", "program": "dft", "known_error": "On magnetic metals in our tests, it missed measured formation enthalpies by 0.08 eV per atom and volumes by 2% on average. Its competing phases and elements may have used any of our builds. Put on one zero, their energies agreed within 0.13 meV per atom in nine of ten, but about one magnetic run in fifty ended in another state."}, "notes": ["A learned potential took the relaxation's first steps, and DFT finished it. No distortion of lower symmetry was looked for, except any that an order of spins or orbitals brings, so the crystal may be unstable against one.", "The values with spin–orbit coupling rest on a further run, with no atom moved and the spins started along c. All the others leave it out.", "The hull is built from a list of measured and predicted phases of these elements, in the same method. Most of those were relaxed by a learned potential and then loosely by DFT, which in a few left the potential's cell as it was.", "In our tests the cohesive energies of 22 transition metals missed by 0.4 eV per atom on average, and a compound carries its elements' errors in proportion.", "The states at the Fermi level are averaged over about 0.1 eV.", "A label such as Pd1 counts that element's sites, in the structure's order.", "The formation energy is relative to ferromagnetic fcc Ni, fcc Pd (ferromagnetic in r²SCAN, unlike the real metal; the moments lower that metal by about 10 meV per Pd atom) and fcc Pt.", "Our list of phases has no other structure of this formula, so none was compared.", "r²SCAN can give a metal moments that are too large, or that the real one lacks, and can choose the wrong order."], "caution": "Some of these results are doubtful; see the notes after them.", "structure": {"cell": {"a": 2.75, "c": 27.067}, "sites": [["Ni", "1a", 0, 0, 0], ["Pd", "1b", 0, 0, 0.5], ["Pd", "2c", 0, 0, 0.2468], ["Pd", "2d", "1/3", "2/3", 0.0747], ["Pd", "2d", "1/3", "2/3", 0.3303], ["Pt", "2d", "1/3", "2/3", 0.5848], ["Pt", "2d", "1/3", "2/3", 0.8388]], "relaxed_in": "r²SCAN", "before_relaxation": {"source": "a calculated one from the Alexandria database", "space_group": "P-3m1", "cell": {"a": 2.778, "c": 27.289}, "sites": [["Ni", "1a", 0, 0, 0], ["Pd", "1b", 0, 0, 0.5], ["Pd", "2c", 0, 0, 0.2462], ["Pd", "2d", "1/3", "2/3", 0.0752], ["Pd", "2d", "1/3", "2/3", 0.3302], ["Pt", "2d", "1/3", "2/3", 0.5848], ["Pt", "2d", "1/3", "2/3", 0.8392]]}}, "values": {"formation_energy_eV_per_atom": -0.027, "energy_above_hull_meV_per_atom": 30, "cohesive_energy_eV_per_atom": 4.7, "band_gap_eV": 0.0, "states_at_fermi_level_per_eV_per_atom": 1.34, "unenhanced_sommerfeld_coefficient_mJ_per_K2_per_mol_of_atoms": 3.16, "density_g_per_cm3": 14.84, "volume_Å3_per_atom": 14.77, "magnetic_order": "ferrimagnetic", "kind_of_order_is_decided_in_this_method": false, "net_moment_μB_per_formula_unit": 0.95, "formation_energy_with_spin_orbit_eV_per_atom": -0.026, "band_gap_with_spin_orbit_eV": 0.0, "states_at_fermi_level_with_spin_orbit_per_eV_per_atom": 1.41, "dimensions_of_bonding": 3, "is_polar": false, "nearest_neighbours_Å": {"Ni–Pd": 2.57, "Pd–Pd": 2.75, "Pt–Pt": 2.75}, "neighbours": {"Ni": "6 Pd at 2.57 Å and 6 Ni at 2.75 Å [cuboctahedron]", "Pd1": "6 Pd at 2.75 Å and 6 Pt at 2.79 Å [cuboctahedron]", "Pd2 and Pd4": "9 Pd at 2.75 to 2.76 Å and 3 Pt at 2.79 to 2.81 Å [cuboctahedron]", "Pd3": "3 Ni at 2.57 Å, 6 Pd at 2.75 Å and 3 Pt at 2.83 Å [cuboctahedron]", "Pt1 and Pt2": "6 Pt at 2.75 Å and 6 Pd at 2.79 to 2.83 Å [cuboctahedron]"}, "lowest_mixture_of_other_formulas": [{"formula": "Pd3Pt", "space_group": "Cmmm", "share_of_atoms": 0.667, "formation_energy_eV_per_atom": -0.026, "structure_is_by_analogy": true}, {"formula": "NiPdPt2", "space_group": "P4/mmm", "share_of_atoms": 0.333, "formation_energy_eV_per_atom": -0.12, "structure_is_from": "Alexandria"}], "energy_above_that_mixture_meV_per_atom": 30}, "notes_on_the_results": {"notes": ["The magnetic order is undecided, since the lowest states are too close to rank with confidence."]}, "run_times": {"relaxation_and_ground_state": ["The learned potential PET-OMat, first guess at the structure, which DFT may not use (12 atoms): 9 s on 4 vCPUs (AMD EPYC).", "r²SCAN single point, 4 runs (12 atoms): from 12 s (64 k-points, spin-polarised) to 35 s (225 k-points, spin-polarised, light settings) on 4 vCPUs, summing to 84 s.", "r²SCAN single point, 11 runs (spin-polarised): from 12 s (12 atoms, 338 k-points, light settings) to 2.7 min (48 atoms, 96 k-points, light settings) on 16 vCPUs (AMD EPYC), summing to 11 min.", "r²SCAN relaxation, 2 runs (12 atoms, spin-polarised): 14 s (225 k-points, 5 steps) and 38 s (648 k-points, 4 steps) on 16 vCPUs.", "r²SCAN single point with band energies (12 atoms, 648 k-points, bands at 122 k-points, spin-polarised): 37 s on 16 vCPUs (AMD EPYC).", "r²SCAN single point with density of states (12 atoms, 144 k-points, 1,152-point k-mesh for the density of states, spin-polarised): 20 s on 16 vCPUs (AMD EPYC).", "r²SCAN+SOC single point with density of states (12 atoms, 144 k-points, 1,152-point k-mesh for the density of states): 54 s on 16 vCPUs (AMD EPYC).", "Together these used 3.8 vCPU-hours."]}}